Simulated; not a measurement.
{"formula": "FeAl", "space_group": "Cmmm", "property": "magnetic ground state among collinear orders", "method": {"name": "r²SCAN", "program": "dft", "known_error": "On metals of V to Ni other than oxides and halides in our tests, it told rightly whether a magnet has a net moment or is an antiferromagnet in 82 of 96, made strong magnets' net moments 14% too large on average, and gave moments to 13 of 22 that have no magnetic order. Its competing phases and elements may have used any of our builds. Put on one zero, their energies agreed within 0.13 meV per atom in nine of ten, but about one magnetic run in fifty ended in another state."}, "notes": ["The moments are spins alone, and a site's is that within a sphere whose radius is about 0.4 of its atom's shortest bond.", "A label such as Fe1 counts that element's sites, in the structure's order.", "r²SCAN puts the magnetic metals Cr, Fe and Co too low in energy beside many of their compounds, so one that has been made can seem unstable, most of all where that element is among its competing phases.", "Plain r²SCAN's moments in the antiferromagnetic metals that we tested were about right where the measured ones are large, but 1 to 2 μB too high where those are about 2 μB or less. Plain r²SCAN also gives moments, small or large, to many metals that have no magnetic order."], "caution": "Some of these results are doubtful; see the notes after them.", "values": {"magnetic_order": "antiferromagnetic", "kind_of_order_is_decided_in_this_method": true, "net_moment_μB_per_formula_unit": 0.0, "site_moments_μB": {"Fe1": [2.57, -2.57], "Fe2": [2.36, -2.36]}, "list_of_orders": [{"order": "the ground state's order (spins opposed in none of the Fe1–Fe2 pairs at 2.53 Å and half of the Fe2–Fe2 pairs at 2.88 Å)", "energy_meV_per_magnetic_atom": -14.1}, {"order": "parallel spins", "energy_meV_per_magnetic_atom": 0}, {"order": "spins opposed in none of the Fe1–Fe2 pairs at 2.53 Å and all of the Fe2–Fe2 pairs at 2.88 Å", "energy_meV_per_magnetic_atom": 25}, {"order": "spins opposed in all of the Fe1–Fe2 pairs at 2.53 Å and none of the Fe2–Fe2 pairs at 2.88 Å", "energy_meV_per_magnetic_atom": 260}]}, "structure": {"cell": {"a": 3.849, "b": 11.851, "c": 3.356}, "sites": [["Fe", "2a", 0, 0, 0], ["Fe", "4j", 0, 0.1589, 0.5], ["Al", "2c", 0.5, 0, 0.5], ["Al", "4i", 0, 0.3274, 0]], "relaxed_in": "r²SCAN", "starting_structure": "a calculated one from the Alexandria database"}, "ground_state": {"method": "r²SCAN", "program": "dft", "energy_above_hull_meV_per_atom": 16}, "notes_on_the_results": {"notes": ["By their coarse meshes of k-points, the list's energies can be several meV off.", "The crystal's relaxation moved far from the starting structure.", "Spins are parallel out to 2.52 Å, and opposed in half of the Fe2–Fe2 pairs at 2.89 Å and in none of the Fe1–Fe1 pairs at 3.36 Å.", "This is the lowest state found from 24 collinear starts. The list's distances and energies, per Fe, are from rougher runs with fewer k-points, on the structure relaxed from parallel spins. With the two compared states relaxed and with the full k-points, this state lies 18.6 meV per Fe below parallel spins. The list leaves out further states, from +169 up.", "In its magnetic order, a distortion strains the crystal by up to 0.9% and shifts atoms by up to 0.03 Å, which is averaged out in the structure that is given."]}}